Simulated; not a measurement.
{"material": "amorphous Sn₄₀Zn₃₆In₂₄ oxide", "nominal_atomic_percent": {"In": 9.52, "O": 60.32, "Sn": 15.87, "Zn": 14.29}, "how_its_cells_were_made": "The learned potential PET-MAD-S 1.6 cooled 6 melts of about 101 atoms (starting temperature 3500 to 4000 K) at 77 to 87 K/ps, with its pressure corrected to DFT's, to 45% of their starting temperature, and then to 300 K in a few ps. VASP, in r²SCAN+rVV10 without spin, then relaxed each glass's atoms and volume at 0 K. Springs kept the hot anions from pairing. So fast a quench leaves more disorder than a real glass has, and the composition may really crystallise or unmix.", "cell": "Number 6 of 6. One cell's values scatter about the glass's.", "atoms_in_the_cell": {"In": 10, "O": 61, "Sn": 16, "Zn": 14}, "structure": {"method": "A learned potential's quench, last relaxed in r²SCAN+rVV10 by our DFT code.", "cubic_cell_side_angstrom": 10.793, "positions_angstrom": {"In": [[9.31, 0.48, 8.47], [10.09, 4.37, 5.53], [4.38, 8.27, 7.23], [4.0, 7.49, 0.19], [2.48, 3.45, 5.23], [1.4, 4.54, 0.59], [6.49, 5.07, 10.72], [5.01, 2.19, 3.75], [6.03, 2.51, 8.51], [3.79, 2.39, 10.44]], "O": [[7.65, 8.64, 5.33], [4.14, 4.18, 4.09], [10.6, 10.55, 6.96], [2.0, 10.5, 5.33], [8.63, 1.08, 10.52], [5.02, 4.1, 9.51], [8.25, 4.49, 6.43], [2.83, 7.57, 5.97], [4.08, 1.65, 8.41], [0.84, 7.98, 3.76], [9.76, 10.09, 4.55], [5.87, 4.08, 1.65], [2.74, 9.15, 2.47], [4.76, 10.16, 6.48], [0.25, 7.81, 7.2], [9.2, 7.02, 9.66], [7.69, 9.38, 10.74], [7.89, 4.03, 9.48], [3.53, 0.92, 2.73], [10.11, 2.41, 8.75], [6.07, 0.65, 2.7], [6.21, 7.09, 10.41], [2.41, 0.96, 0.05], [2.63, 9.92, 8.21], [3.1, 4.83, 6.91], [6.86, 5.98, 3.93], [1.46, 2.05, 6.56], [3.17, 5.57, 0.07], [0.54, 10.51, 1.68], [3.82, 7.07, 8.8], [1.98, 8.33, 10.75], [9.57, 2.28, 5.35], [9.53, 4.54, 3.46], [6.99, 3.04, 4.0], [0.08, 4.92, 7.49], [7.54, 1.37, 7.64], [8.38, 3.05, 1.53], [10.31, 4.76, 10.31], [3.84, 1.88, 5.42], [4.56, 9.02, 4.18], [0.24, 2.67, 1.12], [5.9, 3.36, 6.6], [7.69, 6.58, 7.74], [10.5, 10.05, 9.72], [7.97, 5.94, 1.32], [8.65, 0.37, 2.28], [2.16, 3.65, 9.46], [7.11, 0.58, 5.22], [0.67, 6.24, 1.68], [9.49, 6.75, 5.29], [6.62, 8.86, 2.68], [4.5, 6.75, 2.12], [0.85, 1.95, 3.68], [9.78, 8.36, 1.45], [5.96, 9.2, 8.55], [1.15, 5.05, 4.89], [2.88, 3.26, 1.51], [5.5, 6.74, 6.02], [5.83, 1.52, 10.5], [8.44, 9.38, 7.72], [4.57, 9.58, 0.44]], "Sn": [[7.56, 4.53, 2.76], [3.4, 5.14, 8.87], [9.19, 5.35, 8.5], [9.51, 10.23, 0.68], [3.26, 0.61, 6.88], [7.5, 6.53, 5.73], [9.66, 8.74, 6.1], [1.75, 1.38, 1.89], [7.76, 10.17, 3.78], [7.58, 2.49, 5.86], [1.01, 8.43, 1.73], [2.56, 8.79, 4.47], [4.64, 10.02, 2.42], [9.45, 2.94, 10.57], [0.26, 0.8, 5.3], [7.58, 8.12, 9.1]], "Zn": [[5.44, 7.34, 3.7], [2.66, 10.04, 10.16], [0.05, 6.19, 3.58], [5.95, 10.4, 10.11], [4.1, 4.86, 2.19], [0.94, 3.1, 8.11], [7.15, 1.49, 1.25], [1.42, 6.35, 6.5], [4.9, 4.88, 5.87], [9.93, 2.66, 2.85], [6.69, 10.25, 6.82], [0.83, 9.2, 8.38], [9.76, 6.46, 0.65], [7.27, 7.8, 1.26]]}}, "density": {"method": "The volume that VASP's r²SCAN+rVV10 gave after the learned potential's quench.", "known_error": "It was 4% from the measured density (root mean square) in 45 oxide glasses and dense films.", "g_per_cm3": 6.52}, "thermal_conductivity": {"method": "Calculated by the harmonic theory of Allen and Feldman, in r²SCAN+rVV10 without spin, by our plane-wave PAW DFT code. That relaxed the cell's atoms again at its volume, to 0.003 eV/Å, and found its force constants by perturbation theory, at 500 eV and Γ. They were interpolated to 4×4×4 wavevectors, with the long-ranged forces of the Born charges. A mode's diffusivity sums its couplings to the others by the heat flux, and we gave that sum's delta function a Gaussian's standard deviation of 1 meV, which is four spacings of the lower half of the modes. The modes have Bose–Einstein statistics, and the structure is frozen at every temperature. Anharmonicity, the long free paths of sound waves, any electrons' heat and a film's interfaces are left out.", "known_error": "It usually reads low, and it failed its check on films. For about 55 bulk oxide glasses at room temperature, it gave a median 0.8 of the measured value, and 0.65 to 1.1 for eight in ten. About a quarter of those were measured as diffusivities, which we multiplied by our own heat capacities. For 19 oxide and nitride films the median was 0.8 too, but that range was 0.5 to 1.6, and it predicted the changes between one laboratory's films no better than assuming none. In–Zn and In–Ga–Zn oxides read 0.45 to 0.75, and no oxide of Hf or Zr could be checked. Other temperatures are nearly unchecked, and the cold values can be much lower still, as Si₃N₄'s was at 100 K.", "at_300_k_w_per_m_k": 0.818, "along_x_y_and_z_at_300_k_w_per_m_k": [0.811, 0.837, 0.805], "by_temperature_w_per_m_k": {"100 K": 0.453, "150 K": 0.6, "200 K": 0.701, "250 K": 0.77, "300 K": 0.818, "400 K": 0.876, "500 K": 0.908, "600 K": 0.926}}, "dielectric_response": {"method": "Perturbation theory in r²SCAN+rVV10 by our DFT code, on a shifted 2×2×2 mesh, with the ions' part from the harmonic modes at Γ. One soft mode can dominate that part in a cell.", "known_error": "These weren't themselves checked against measurements. In 356 oxide cells both constants were a median 2% above those of a method in VASP, whose static constant erred by about 25% against measured oxides. That one was 1.6 to 1.8 times too high for five of nine films with much La or Zr, and only 0.4 to 0.6 of the four highest measured constants, those of Nb₂O₅, SrTa₂O₆, LaLuO₃ and a bismuth borate.", "electronic_dielectric_constant": 4.36, "static_dielectric_constant": 15.1, "mean_born_charges_e": {"In": 3.28, "O": -2.1, "Sn": 4.03, "Zn": 2.23}}, "run_times": ["r²SCAN+rVV10 relaxation, perturbation theory with a field and Allen–Feldman sums in our DFT code (101 atoms): 615 s on 16 vCPUs (AMD EPYC)."]}